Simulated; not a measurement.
{"formula": "MgZr2Co2", "space_group": "P4/mbm", "property": "electric field gradients and quadrupole couplings", "method": {"name": "r²SCAN", "program": "dft", "known_error": "In our tests on 74 crystals, none a known magnet or with a U, 83 quadrupole couplings lay typically 10% from the measured ones, but small ones can be far off, and in four salts with nearly degenerate d orbitals Fe's Mössbauer splittings were mostly 1.6 to 3 times too large."}, "notes": ["The gradients are for atoms at rest. Vzz is the tensor's principal value of largest size. A coupling is the size of eQVzz/h, for the isotope's tabulated quadrupole moment Q (Stone, IAEA, INDC(NDS)-0833, 2021).", "The gradients are those of the magnetic state, whose order, uneven filling of the orbitals or slight distortion can give a site a gradient or an asymmetry that the structure's symmetry forbids. Where it makes a site's atoms differ, the largest is given. An NQR line leaves out the hyperfine field of that order, which would split it.", "The remaining notes are on the crystal's structure and ground state.", "r²SCAN puts the magnetic metals Cr, Fe and Co too low in energy beside many of their compounds, so one that has been made can seem unstable, most of all where that element is among its competing phases.", "r²SCAN can give a metal moments that are too large, or that the real one lacks, and can choose the wrong order."], "caution": "Some of these results are doubtful; see the notes after them.", "values": {"sites": {"Mg": {"Vzz_1e21_V_per_m2": 2.03, "asymmetry": 0.0, "isotope": "25Mg", "quadrupole_coupling_size_MHz": 9.78, "highest_NQR_line_MHz": 2.93}, "Zr": {"Vzz_1e21_V_per_m2": 5.17, "asymmetry": 0.34, "isotope": "91Zr", "quadrupole_coupling_size_MHz": 22.0, "highest_NQR_line_MHz": 6.46}, "Co": {"Vzz_1e21_V_per_m2": 3.43, "asymmetry": 0.03, "Vzz_axis": "along c", "isotope": "59Co", "quadrupole_coupling_size_MHz": 34.9, "highest_NQR_line_MHz": 7.47}}}, "structure": {"cell": {"a": 7.324, "c": 3.201}, "sites": [["Mg", "2a", 0, 0, 0], ["Zr", "4h", 0.1615, 0.6615, 0.5], ["Co", "4g", 0.3677, 0.8677, 0]], "relaxed_in": "r²SCAN", "starting_structure": "a calculated one from the Open Quantum Materials Database"}, "ground_state": {"method": "r²SCAN", "program": "dft", "energy_above_hull_meV_per_atom": 112, "magnetic_order": "antiferromagnetic"}, "notes_on_the_results": {"notes": ["By Löwdin's projections, Co's d orbitals hold 7.90 electrons, and dxy + dx²−y² − (dxz + dyz)/2 − dz² is +0.08, with z along the axis of Vzz. These counts move charge from anions to cations, so they compare only between sites with like neighbours, and to about 0.03 electron. A positive imbalance makes Vzz more positive, but uneven p orbitals, which aren't counted, often outweigh it.", "At Mg and Zr, a coarser mesh of k-points may change the gradient by up to a quarter, or by 0.04 × 10²¹ V/m² where it is small."]}, "run_times": {"this_property": ["r²SCAN single point with electric field gradients, 2 runs (10 atoms, spin-polarised): 64 s (1,078 k-points) and 1.9 min (2,304 k-points) on 16 vCPUs (AMD EPYC).", "r²SCAN single point (10 atoms, 500 k-points, spin-polarised): 39 s on 16 vCPUs (AMD EPYC).", "Together these used 58 vCPU-minutes."]}}